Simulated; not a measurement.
{"formula": "SrBi2ZrO6", "space_group": "R3", "property": "band gap under pressure", "method": {"name": "r²SCAN, from cells of slightly less and more volume with the shape and atoms relaxed, at 0 K", "program": "dft", "known_error": "In our tests of r²SCAN on nine mostly stiff crystals without moments, the gap's dE/d ln V was on average 1.0 eV from the measured one and its dE/dP 7 meV per GPa, though a soft crystal's error per GPa can be many times that."}, "notes": ["The slopes leave out spin–orbit coupling, which can change them.", "The remaining notes are on the crystal's structure and ground state.", "With spin–orbit coupling a gap in r²SCAN is usually too narrow, so it needn't be nearer the real one than the gap without."], "caution": "Some of these results are doubtful; see the notes after them.", "structure": {"cell": {"a": 6.033, "c": 15.099}, "sites": [["Sr", "3a", 0, 0, 0], ["Bi", "3a", 0, 0, 0.2217], ["Bi", "3a", 0, 0, 0.7203], ["Zr", "3a", 0, 0, 0.5118], ["O", "9b", 0.0079, 0.4079, 0.7895], ["O", "9b", 0.078, 0.6717, 0.2832]], "relaxed_in": "r²SCAN", "starting_structure": "a calculated one from the Alexandria database"}, "values": {"gap_slope_with_pressure_meV_per_GPa": -7.0, "gap_slope_with_log_volume_eV": 0.39, "least_direct_gap_slope_with_log_volume_eV": 1.16, "hydrostatic_bulk_modulus_GPa": 56.1}, "ground_state": {"method": "r²SCAN", "program": "dft", "energy_above_hull_meV_per_atom": 92, "band_gap_eV": 3.53, "band_gap_with_spin_orbit_eV": 2.87, "magnetic_order": "none"}, "notes_on_the_results": {"notes": ["With 2% less and more volume (steps of 0.02 in ln V), and the shape and atoms relaxed, the pressure changes by +1.31 and −0.93 GPa, which is a bulk modulus of 56.1 GPa. Each 1% of volume changes a by 0.20% and c by 0.60%.", "The r²SCAN gap changes by −7 meV when squeezed and by +9 meV when stretched, so dE/d ln V is 0.39 eV and dE/dP is −7.0 meV per GPa.", "The least direct gap changes by −21 meV when squeezed and by +25 meV when stretched, so its dE/d ln V is 1.16 eV and its dE/dP is −20.7 meV per GPa.", "In this method a strain lowers the structure's energy, so it is mechanically unstable, and these results are for it with its symmetry kept.", "A slope of under 1 eV in the volume is within the method's error, so even its sign is unsure.", "The remaining notes are on the crystal's structure and ground state.", "Without spin–orbit coupling, a wide gap in r²SCAN of an oxide of Bi is typically within about 10% of the measured edge of absorption."]}, "run_times": {"this_property": ["r²SCAN relaxation in a fixed cell, 5 runs (10 atoms, 6×6×6 k-mesh): from 6 s (3 steps) to 18 s (7 steps) on 16 vCPUs, summing to 63 s.", "r²SCAN single point with band energies, 3 runs (10 atoms, 4×4×4 k-mesh, bands at 46 k-points): 17 to 21 s each on 4 vCPUs (Intel Xeon), summing to 55 s.", "Together these used 20 vCPU-minutes."]}}